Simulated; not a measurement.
{"formula": "ZnSiN2", "space_group": "Pna2_1", "property": "core-level binding energy in X-ray photoemission", "of": {"line": "Si 2p3/2"}, "method": {"name": "HSE06 without the valence electrons' spin–orbit coupling, with a core electron taken out of one atom in a supercell of 64 atoms, and the valence electrons relaxed (ΔSCF)", "program": "dft", "known_error": "In our tests without moments, this calculation in HSE06 missed 25 measured lines of B to Ti by 0.45 eV on average, mostly on the low side."}, "notes": ["The hole leaves the supercell charged. The DFT code adds 0.50 eV for its periodic images, with the electrons' permittivity of 4.7 to 4.9 that it gives in r²SCAN.", "Counted from the valence band's top, an energy tells as much of that top as of the atom's charge, and a spectrum that is counted from the Fermi level would lie higher.", "The energies are the calculation's own, with no measured line to set their scale. In the supercell, the DFT code's search for a lower state of the electrons was off. Satellites, vibrations and surfaces are left out.", "The remaining notes are on the crystal's structure and ground state.", "The gap in r²SCAN is typically 20 to 30% too narrow, by our tests."], "values": {"binding_energy_from_the_valence_band_top_eV": 98.69, "counted_from": "the valence band's top"}, "structure": {"cell": {"a": 5.235, "b": 6.254, "c": 5.022}, "sites": [["Zn", "4a", 0.0836, 0.1245, 0], ["Si", "4a", 0.0727, 0.6251, 0.001], ["N", "4a", 0.0555, 0.5988, 0.3469], ["N", "4a", 0.1077, 0.1519, 0.4055]], "relaxed_in": "r²SCAN", "starting_structure": "a calculated one from the Materials Project"}, "ground_state": {"method": "r²SCAN", "program": "dft", "energy_above_hull_meV_per_atom": 0, "magnetic_order": "none"}, "notes_on_the_results": {"notes": ["The same calculation in plain r²SCAN gives 101.04 eV. Part of that difference is the core's own, and alike in all of the element's crystals."]}, "run_times": {"this_property": ["HSE06 single point (16 atoms, 32 k-points): 18 s on 16 vCPUs (AMD EPYC).", "r²SCAN DFPT permittivity and Born charges with their ground state (16 atoms, 72 k-points, further k-points of its own for the field's response): 11 s on 16 vCPUs (AMD EPYC).", "pydefect, image-charge correction: 1 s on 4 vCPUs (AMD EPYC).", "HSE06 ΔSCF core-level binding energy from a ground state and a spin-polarised core-hole run (64 atoms, 8 k-points): 26 min on 16 vCPUs (AMD EPYC).", "r²SCAN single point (16 atoms, 32 k-points): 8 s on 4 vCPUs (AMD EPYC).", "r²SCAN ΔSCF core-level binding energy from a ground state and a spin-polarised core-hole run (64 atoms, 8 k-points): 55 s on 16 vCPUs (AMD EPYC).", "Together these used 7.4 vCPU-hours."]}}